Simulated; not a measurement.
{"material": "amorphous Ge₃Sb₂Te₆", "nominal_atomic_percent": {"Ge": 27.27, "Sb": 18.18, "Te": 54.55}, "how_its_cells_were_made": "A learned potential (a NEP) cooled 6 melts of about 99 atoms (starting temperature 1200 K) at 0.7 to 6.3 K/ps, under 0.3 GPa, and another, PET-MAD, annealed them. VASP, in r²SCAN+rVV10 without spin, then relaxed each glass's atoms and volume at 0 K. The melts were cooled under a load, which was chosen to bring six trial glasses near their measured densities. So fast a quench leaves more disorder than a real glass has, and the composition may really crystallise or unmix.", "remarks": ["Some of these results are doubtful; see the notes after them."], "cell": "Number 4 of 5. One cell's values scatter about the glass's.", "atoms_in_the_cell": {"Ge": 27, "Sb": 18, "Te": 54}, "structure": {"method": "A learned potential's quench, last relaxed in r²SCAN+rVV10 by our DFT code.", "cubic_cell_side_angstrom": 14.85, "positions_angstrom": {"Ge": [[0.14, 12.01, 12.44], [1.72, 0.89, 13.97], [0.04, 8.6, 4.93], [9.94, 7.41, 0.45], [7.55, 4.32, 0.66], [5.81, 10.0, 14.46], [9.9, 13.2, 2.78], [7.67, 1.82, 4.37], [1.94, 7.32, 12.82], [13.67, 5.42, 5.17], [1.62, 11.03, 14.35], [6.28, 7.62, 0.03], [6.37, 8.49, 8.55], [9.56, 0.12, 13.46], [9.92, 7.62, 6.47], [13.1, 6.9, 12.67], [9.35, 2.57, 0.97], [1.11, 4.09, 11.13], [1.88, 1.06, 3.12], [13.13, 10.14, 5.92], [4.87, 9.58, 5.22], [5.16, 0.98, 1.03], [7.68, 0.98, 12.03], [9.46, 9.95, 0.83], [2.45, 12.9, 1.09], [8.77, 13.5, 6.81], [7.03, 7.75, 2.44]], "Sb": [[10.95, 12.68, 13.1], [2.83, 7.66, 1.69], [11.18, 0.15, 9.67], [12.6, 14.32, 5.36], [9.76, 8.14, 10.65], [7.96, 10.18, 3.06], [13.76, 7.08, 3.01], [7.29, 1.64, 8.28], [5.37, 4.99, 6.85], [1.47, 3.21, 6.89], [13.47, 10.48, 10.76], [1.76, 12.34, 5.66], [13.13, 6.42, 8.81], [4.95, 4.34, 11.15], [0.38, 0.27, 9.73], [3.15, 10.63, 9.18], [11.93, 0.23, 2.64], [7.13, 12.24, 8.82]], "Te": [[4.27, 6.02, 14.61], [8.35, 0.03, 0.95], [11.51, 11.58, 1.19], [0.66, 6.65, 6.65], [3.65, 3.44, 5.05], [4.68, 2.92, 8.7], [5.99, 14.5, 10.53], [0.42, 4.99, 13.45], [8.17, 10.91, 13.58], [10.7, 2.7, 3.24], [14.05, 12.08, 4.13], [13.98, 3.46, 9.58], [6.24, 10.02, 10.61], [2.25, 9.88, 4.09], [11.27, 8.74, 4.37], [0.32, 14.41, 1.44], [2.01, 13.07, 10.89], [6.18, 2.4, 13.67], [1.3, 5.52, 2.57], [2.85, 2.53, 0.98], [5.35, 0.69, 5.48], [3.94, 8.3, 7.47], [2.86, 2.21, 11.68], [2.75, 5.88, 10.09], [8.25, 6.75, 13.36], [9.02, 6.09, 2.6], [11.98, 5.89, 0.08], [0.65, 10.77, 7.79], [3.85, 14.04, 13.99], [10.18, 0.97, 7.09], [14.46, 2.91, 4.78], [3.69, 10.2, 12.9], [10.76, 12.18, 5.66], [7.9, 3.83, 6.31], [0.44, 8.35, 10.63], [11.56, 5.14, 6.73], [13.42, 14.11, 12.94], [7.8, 9.83, 6.84], [0.48, 8.7, 0.1], [13.28, 13.41, 8.66], [5.51, 11.11, 1.93], [1.96, 0.44, 7.37], [9.88, 12.52, 10.23], [10.96, 2.29, 13.74], [7.2, 6.19, 9.38], [8.64, 2.87, 10.47], [11.44, 8.95, 8.36], [3.71, 13.83, 3.31], [5.11, 7.05, 4.02], [4.42, 12.45, 7.44], [11.19, 5.68, 10.91], [6.16, 3.33, 2.71], [11.6, 9.36, 12.63], [7.17, 13.45, 4.73]]}}, "density": {"method": "The volume that VASP's r²SCAN+rVV10 gave after the learned potential's quench.", "known_error": "It was about 4% under the measured density in 32 chalcogenide glasses and films.", "g_per_cm3": 5.6}, "thermal_conductivity": {"method": "Calculated by the harmonic theory of Allen and Feldman, in r²SCAN+rVV10 without spin, by our plane-wave PAW DFT code. That relaxed the cell's atoms again at its volume, to 0.003 eV/Å, and found its force constants by perturbation theory, at 300 eV and Γ. They were interpolated to 4×4×4 wavevectors. The long-ranged forces of the Born charges are left out in this cell, where the filled and empty levels at that k-point, which may be a defect's, lie within 0.5 eV, and the levels there are smeared by 0.05 eV. A mode's diffusivity sums its couplings to the others by the heat flux, and we gave that sum's delta function a Gaussian's standard deviation of 0.3 meV, which is four spacings of the lower half of the modes. The modes have Bose–Einstein statistics, and the structure is frozen at every temperature. Anharmonicity, the long free paths of sound waves, any electrons' heat and a film's interfaces are left out.", "known_error": "It usually reads low, and it failed its check on changes. For about 35 chalcogenide glasses and films at room temperature, it gave a median of about 0.75 of the measured value, and 0.6 to 1.15 for eight in ten. Most bulk selenides read about 0.7, as did Ge₂Sb₂Te₅, the best-measured film, while one laboratory's films and two Te-rich glasses mostly read high. It followed the changes among bulk Ge–Ga–Se glasses, but among like tellurides it did worse than assuming none. Other temperatures are unchecked, and many such glasses soften or crystallise below 600 K.", "at_300_k_w_per_m_k": 0.154, "along_x_y_and_z_at_300_k_w_per_m_k": [0.16, 0.146, 0.154], "by_temperature_w_per_m_k": {"100 K": 0.144, "150 K": 0.15, "200 K": 0.152, "250 K": 0.153, "300 K": 0.154, "400 K": 0.154, "500 K": 0.154, "600 K": 0.155}}, "notes_on_the_results": {"remarks": ["3 of the 6 melts showed Bragg peaks at first, and ended amorphous only when cooled again, faster.", "1 of the 6 melts ended with crystallites or stacked layers, and is left out."]}, "run_times": ["r²SCAN+rVV10 relaxation, perturbation theory and Allen–Feldman sums in our DFT code (99 atoms): 2,706 s on 16 vCPUs (AMD EPYC)."]}